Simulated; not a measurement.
{"formula": "Li4Pu3ZrS8", "space_group": "R-3m", "property": "electric field gradients and quadrupole couplings", "method": {"name": "r²SCAN", "program": "dft", "known_error": "In our tests on 74 crystals, none a known magnet or with a U, 83 quadrupole couplings lay typically 10% from the measured ones, but small ones can be far off, and in four salts with nearly degenerate d orbitals Fe's Mössbauer splittings were mostly 1.6 to 3 times too large."}, "notes": ["The gradients are for atoms at rest. Vzz is the tensor's principal value of largest size. A coupling is the size of eQVzz/h, for the isotope's tabulated quadrupole moment Q (Stone, IAEA, INDC(NDS)-0833, 2021). A site's number counts its element's sites in the structure's order.", "Spin–orbit coupling is left out, which can move the gradients at and beside Pu. In our tests it moved some heavy elements' by next to nothing, and Bi's in Bi₂Se₃ by over half.", "The gradients are those of the magnetic state, whose order, uneven filling of the orbitals or slight distortion can give a site a gradient or an asymmetry that the structure's symmetry forbids. Where it makes a site's atoms differ, the largest is given. An NQR line leaves out the hyperfine field of that order, which would split it.", "The remaining notes are on the crystal's structure and ground state.", "A partly filled 5f shell has several states in r²SCAN, and a calculation can end in one that is up to 0.1 eV per atom above the lowest, with another gap and another ranking of the magnetic orders. In our tests, r²SCAN's volumes for metals with moments on plutonium ran from 6% too small to 10% too large.", "The ground state's moments on plutonium are the spins alone, without the orbital moments that spin–orbit coupling brings. The real moments on plutonium, and their order, may be quite different, and in many such metals they vanish.", "DFT can miss strong correlation in the 5f bands of plutonium, so the real states at the Fermi level may be quite different.", "r²SCAN can give a metal moments that are too large, or that the real one lacks, and can choose the wrong order."], "caution": "Some of these results are doubtful; see the notes after them.", "values": {"sites": {"Li1": {"Vzz_1e21_V_per_m2": 0.03}, "Li2": {"Vzz_1e21_V_per_m2": -0.03}, "Pu": {"Vzz_1e21_V_per_m2": null}, "Zr": {"Vzz_1e21_V_per_m2": -1.29, "asymmetry": 0.0, "isotope": "91Zr", "quadrupole_coupling_size_MHz": 5.49, "highest_NQR_line_MHz": 1.65}, "S1": {"Vzz_1e21_V_per_m2": -0.06, "asymmetry": 0.0, "isotope": "33S", "quadrupole_coupling_size_MHz": 0.1, "highest_NQR_line_MHz": 0.05}, "S2": {"Vzz_1e21_V_per_m2": 2.48, "asymmetry": 0.0, "isotope": "33S", "quadrupole_coupling_size_MHz": 4.15, "highest_NQR_line_MHz": 2.08}}}, "structure": {"cell": {"a": 7.872, "c": 18.436}, "sites": [["Li", "3a", 0, 0, 0], ["Li", "9e", 0.5, 0, 0], ["Pu", "9d", 0.5, 0, 0.5], ["Zr", "3b", 0, 0, 0.5], ["S", "6c", 0, 0, 0.253], ["S", "18h", 0.1566, 0.8434, 0.5825]], "relaxed_in": "r²SCAN", "starting_structure": "a calculated one from the Alexandria database"}, "ground_state": {"method": "r²SCAN", "program": "dft", "energy_above_hull_meV_per_atom": 45, "magnetic_order": "ferromagnetic", "kind_of_order_is_decided_in_this_method": false}, "notes_on_the_results": {"notes": ["In 10²¹ V/m², Vzz comes out as +15.5 (asymmetry 0.20) at Pu. That isn't given as a value, since the f shell may be partly filled, and this calculation can't be relied on for which of its orbitals are filled.", "At Zr, S1 and S2, a coarser mesh of k-points may change the gradient by up to a quarter, or by 0.04 × 10²¹ V/m² where it is small.", "At Li1 the asymmetry comes out as 0.00, with Vzz along c, and 7Li's coupling and highest NQR line as 0.025 and 0.012 MHz. Only Vzz is given as a value, and it shows only that the gradient is near zero, since in a metal so small a one may be mostly the k-mesh's noise.", "At Li2 the asymmetry comes out as 0.35, with Vzz at 66° to its shortest bond (to S), and 7Li's coupling and highest NQR line as 0.026 and 0.013 MHz. Only Vzz is given as a value, and it shows only that the gradient is near zero, since in a metal so small a one may be mostly the k-mesh's noise.", "The remaining notes are on the crystal's structure and ground state.", "The magnetic order is undecided, since the runs disagree on how the lowest states rank.", "The magnetic order is in doubt, since the runs that ranked the orders may have filled the orbitals differently.", "Spin–orbit coupling takes the ground state's density of states at the Fermi level from 0.48 to 0.30 per eV per atom."]}, "run_times": {"this_property": ["r²SCAN single point with electric field gradients, 2 runs (16 atoms, spin-polarised): 34 s (7×7×7 k-mesh) and 2.1 min (676 k-points) on 16 vCPUs."]}}